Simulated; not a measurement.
{"formula": "LuPtBi", "space_group": "F-43m", "property": "the elastic constants, and the bulk, shear and Young's moduli, in HSE06", "method": {"name": "small strains in HSE06, starting from the crystal as relaxed in HSE06", "program": "dft", "run_in": "HSE06", "as_run": ["The DFT code strained the relaxed crystal in HSE06. Its stresses are corrected for a coarse k-mesh by runs of r²SCAN. r²SCAN has next to no gap there, so a second coarse mesh checks that correction."], "in_general": "The crystal is relaxed in HSE06, with D3 dispersion if its ground state is in HSE06+D3 or has layers, chains or molecules, and strained slightly along each independent direction, in its magnetic order. Each cell's atoms are relaxed on a coarse k-mesh, and r²SCAN's change of stress on a fine one corrects for that, except in magnetic, correlated or nearly gapless insulators. The moduli are Hill's means at 0 K. The DFT code relaxes the crystal and each strained cell's atoms, and gives the stresses. Our own scripts combine them and fit the constants.", "caveats": ["Those differ slightly, which adds to the error of any difference between the runs, and can by itself fail a check."]}, "values": {"bulk_modulus_in_HSE06_in_GPa": 102, "shear_modulus_in_HSE06_in_GPa": 50, "Young's_modulus_in_HSE06_in_GPa": 129}, "structure": {"cell": {"a": 6.621}, "sites": [["Lu", "4a", 0, 0, 0], ["Pt", "4c", 0.25, 0.25, 0.25], ["Bi", "4b", 0.5, 0.5, 0.5]], "relaxed_in": "HSE06", "starting_structure": "a calculated one from the Materials Project"}, "notes_on_the_results": {"notes": ["The DFT code strained the relaxed crystal in HSE06. Its stresses are corrected for a coarse k-mesh by runs of r²SCAN. r²SCAN has next to no gap there, so a second coarse mesh checks that correction.", "Elastic constants in GPa (atoms relaxed under strains of about 2%): C₁₁ = 164, C₁₂ = 71.2, C₄₄ = 52.5.", "A polycrystal, by Hill's mean: bulk modulus 102 GPa, shear modulus 49.9 GPa, Young's modulus 129 GPa, Poisson's ratio 0.29.", "With 512 k-points on the coarse mesh in place of 343, the bulk and shear moduli are 102 and 49.8 GPa, and single strains' stiffnesses move by up to 1%.", "Held at HSE06's lattice and not its own, and with its atoms relaxed, r²SCAN gives a bulk modulus of 104 GPa and a shear modulus of 46.8 GPa."], "on_the_method": {"caveats": ["With 512 k-points on the coarse mesh in place of 343, the bulk and shear moduli are 102 and 49.8 GPa, and single strains' stiffnesses move by up to 1%."]}}, "run_times": {"this_calculation": ["r²SCAN relaxation in a fixed cell for the elastic constants (3 atoms, 16×16×16 k-mesh, 1 step): 20 s on 4 vCPUs (AMD EPYC).", "r²SCAN relaxation in a fixed cell for the elastic constants, 2 runs (3 atoms, 16×16×16 k-mesh): 70 s (5 steps) and 1.9 min (4 steps) on 16 vCPUs.", "HSE06 relaxation in a fixed cell for the elastic constants, 2 runs (3 atoms, 7×7×7 k-mesh): 3.6 min (5 steps) and 6.5 min (4 steps) on 16 vCPUs.", "r²SCAN single point for the elastic constants, 4 runs (3 atoms): from 8 s (7×7×7 k-mesh) to 10 s (8×8×8 k-mesh) on 4 vCPUs (AMD EPYC), summing to 36 s.", "r²SCAN single point for the elastic constants, 2 runs (3 atoms, 16×16×16 k-mesh): 49 to 53 s each on 4 vCPUs (AMD EPYC).", "HSE06 single point for the elastic constants, 2 runs (3 atoms, 8×8×8 k-mesh): 1.9 to 2.4 min each on 16 vCPUs.", "Together these used 4.9 vCPU-hours."]}}